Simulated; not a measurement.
{"formula": "Na4MgGe2Se6", "space_group": "C2", "property": "spin–orbit splittings at the band edges", "method": {"name": "r²SCAN with spin–orbit coupling", "program": "dft", "known_error": "In our tests on 11 semiconductors with no atom heavier than tellurium, r²SCAN's split-off energies were typically 5% under the measured ones (in Carrier and Wei, arXiv:cond-mat/0403409), while its gaps are usually too narrow, and its spin splittings have had only one test against measurement (Sakano et al., arXiv:1205.3005)."}, "notes": ["The bands, and so the gap, were made self-consistent with spin–orbit coupling, with no atom moved.", "Coordinates of k are in the reciprocal axes of the conventional cell.", "The remaining notes are on the crystal's structure and ground state.", "The gap in r²SCAN is typically 20 to 30% too narrow, by our tests."], "values": {"r²SCAN_gap_without_the_coupling_eV": 2.34, "r²SCAN_gap_with_the_coupling_eV": 2.29, "valence_top_at": "near k = (0.31, 0.02, 0.09)", "conduction_bottom_at": "near k = (0.17, 0, 0.38)", "valence_spin_splitting_meV": 51, "conduction_spin_splitting_meV": 7}, "measured": ["Measured: band gap 2.53 eV (UV-vis-NIR diffuse reflectance).", "Measured: band gap 2.53 eV."], "structure": {"cell": {"a": 7.74, "b": 11.987, "c": 7.103, "beta": 106.85}, "sites": [["Na", "2a", 0, 0, 0], ["Na", "2a", 0, 0.3093, 0], ["Na", "2a", 0, 0.6753, 0], ["Na", "2b", 0, 0.8465, 0.5], ["Mg", "2b", 0, 0.485, 0.5], ["Ge", "4c", 0.1627, 0.1617, 0.5562], ["Se", "4c", 0.2255, 0.504, 0.2507], ["Se", "4c", 0.2292, 0.6507, 0.7207], ["Se", "4c", 0.2326, 0.3313, 0.7354]], "relaxed_in": "r²SCAN", "starting_structure": "a calculated one from the Materials Project"}, "ground_state": {"method": "r²SCAN", "program": "dft", "energy_above_hull_meV_per_atom": 0, "magnetic_order": "none"}, "notes_on_the_results": {"notes": ["Without the coupling, neither edge is a threefold level that lies clear of the other bands, so no split-off energy is given.", "Spins at the valence edge: the band's two branches lie 51 meV apart, with their spins roughly along [0 0 1]. The edge is a valley away from the k-points at which time reversal makes them meet, so it has no linear coefficient. Of such points the band comes nearest to the edge at the zone-boundary point k = (0, 0, 0.5), 119 meV lower, near which its branches part by 2αk, with α of 0.34 eV Å along [3 0 1] and 0.11 across it.", "Spins at the conduction edge: the band's two branches lie 6.7 meV apart. The edge lies 0.154 Å⁻¹ from the zone-boundary point k = (0, 0, 0.5), where time reversal makes them meet, and 14 meV lower than the band there. That is more than the splitting, so the edge has been moved by something else, and no linear coefficient describes it."]}, "run_times": {"this_property": ["r²SCAN+SOC single point with band energies (13 atoms, 30 k-points, with a search for the band edges over many further k-points): 64 s on 16 vCPUs (AMD EPYC)."]}}